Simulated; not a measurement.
{"formula": "Ba3SrPtBi2", "space_group": "Immm", "property": "effective masses", "method": {"name": "r²SCAN+rVV10 without spin–orbit coupling or phonons, as the bare bands' conductivity masses, averaged over each edge's carriers at 300 K", "program": "The DFT code and BoltzTraP2 26.3.1", "known_error": "In our tests on two lead chalcogenides, of whose gaps spin–orbit coupling takes much, masses without it were about four times the measured ones or more."}, "notes": ["A carrier's mass is the harmonic mean over directions.", "The distance to the next band is the least at one k-point, among the states within 0.1 eV of the edge.", "Coordinates of k are in the reciprocal axes of the conventional cell.", "The remaining notes are on the crystal's structure and ground state.", "The ground state's two gaps alone don't show whether spin–orbit coupling has inverted the bands.", "Without spin–orbit coupling, the gap in r²SCAN+rVV10 of a compound of Pb, Bi or Po can be far wider than the real one, as it is in PbTe and Bi₂Te₃.", "With spin–orbit coupling a gap in r²SCAN+rVV10 is usually too narrow, unless the bands are inverted, so it needn't be nearer the real one than the gap without."], "caution": "Some of these results are doubtful; see the notes after them.", "structure": {"cell": {"a": 5.636, "b": 5.694, "c": 18.309}, "sites": [["Ba", "2a", 0, 0, 0], ["Ba", "4j", 0.5, 0, 0.3232], ["Sr", "2c", 0.5, 0.5, 0], ["Pt", "2d", 0.5, 0, 0.5], ["Bi", "4j", 0.5, 0, 0.1319]], "relaxed_in": "r²SCAN+rVV10", "starting_structure": "a calculated one from the Alexandria database"}, "values": {"electron_mass_mₑ": 0.67, "electron_masses_by_direction_mₑ": {"along a": 0.51, "along b": 0.51, "along c": 1.8}, "electron_density_of_states_mass_mₑ": 1.1, "effective_density_of_conduction_states_at_300_K_per_cm3": 2.8e+19, "conduction_bottom_at": "zone-boundary point k = (0.5, 0.5, 0.5)", "distance_to_the_next_conduction_band_eV": 0.09, "hole_mass_mₑ": 1.0, "hole_masses_by_direction_mₑ": {"along a": 0.64, "along c": 0.95, "along b": 3.0}, "hole_density_of_states_mass_mₑ": 3.3, "effective_density_of_valence_states_at_300_K_per_cm3": 1.5e+20, "valence_top_at": "near k = (0.23, 0.02, 0.8)", "distance_to_the_next_valence_band_eV": 0.04}, "ground_state": {"method": "r²SCAN+rVV10", "program": "dft", "energy_above_hull_meV_per_atom": 103, "magnetic_order": "none"}, "notes_on_the_results": {"notes": ["Spin–orbit coupling, which is left out, takes much of HSE06's gap, so the real masses may be far from these, and even several times lighter.", "HSE06 puts the valence top at zone-boundary point k = (0, 0, 1), so the holes' masses may differ from these.", "Spin–orbit coupling may invert these bands, which would make these masses false."]}, "run_times": {"this_property": ["r²SCAN+rVV10 single point with band energies, 2 runs (7 atoms, 72 k-points): 14 s (bands at 1 k-point) and 22 s (bands at 40 k-points) on 4 vCPUs (Intel Xeon).", "r²SCAN+rVV10 single point with band energies, 5 runs (7 atoms, 72 k-points): from 15 s (bands at 258 k-points) to 19 s (bands at 320 k-points) on 16 vCPUs (Intel Xeon), summing to 86 s.", "BoltzTraP2, band interpolation and Boltzmann transport (7 atoms, 7 bands, 772 irreducible k-points): 22 s on 4 vCPUs (Intel Xeon).", "Together these used 27 vCPU-minutes."]}}